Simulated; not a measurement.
{"film": "Rh", "face": "Rh(111)", "precursor": "Rh(acac)(cod)", "co_reactants": ["CH3CH2I", "H2"], "abbreviations": {"Hacac": "acetylacetone (enol), C5H8O2", "acac": "acetylacetonate, C5H7O2", "cod": "1,5-cyclooctadiene, C8H12"}, "about": "A calculated cycle of thermal atomic layer deposition (ALD), in growth on one face of the film itself, so it says nothing of nucleation on another material. Its values are calculated, and use a measurement only where they say so. The precursor and the process may never have been tried, and volatility wasn't calculated. * marks an adsorbed species, (g) a gas and (s) a solid. Formulas show which atoms are joined, and no multiple bonds.", "caveat": "In rev-vdW-DF2's tests of this slab with Cl, CO and an adatom, a finer k-mesh than the energies' moved an energy of adsorption by up to 0.01 eV (0.6%), a wider cell (where the site was the same) by 0.04 eV (2.1%), and more held layers by 0.06 eV (3.0%), where the percentages are of those energies' mean size. The clean slab has no moment in rev-vdW-DF2, but r²SCAN+rVV10 has a magnetic state that is 3 meV an atom lower, which isn't used.", "series": ["Thermal ALD on Rh(111) with CH3CH2I and then H2, in which the metal's precursor changes", "Thermal ALD on Rh(111) from Rh(acac)(cod), in which the co-reactant changes", "Thermal ALD from Rh(acac)(cod) and CH3CH2I and then H2, in which the film or its face changes"], "conditions": "Rh(acac)(cod) at 10 Pa for 2 s, then CH3CH2I at 100 Pa for 10 s, then H2 at 100 Pa for 10 s, each followed by 5 s in vacuum.", "method": {"slab": "The slab was cut from the crystal at rev-vdW-DF2's lattice (a = 3.811 Å), and is 6.6 Å thick, with its lowest 50% of atoms held.", "dft": "Plane-wave PAW DFT in our DFT code. Each adsorbed fragment and each step was calculated alone on a slab about 11 to 14 Å wide. Learned potentials proposed poses and paths, and rev-vdW-DF2 gave the structures and the adsorbates' harmonic vibrations. r²SCAN+rVV10, optB88-vdW and RPBE are single points on those. optB88-vdW is close kin to rev-vdW-DF2, so their agreement shows little. RPBE has no dispersion, and can leave a molecule unbound on those structures, which acts as a false barrier to its landing, so its kinetics means little for bulky precursors.", "network": "The steps were listed by rule: the loss of each ligand, the scissions of small fragments, chosen transfers of H and of ligands, and the ways to volatile products. A step outside that list may be faster. A metal complex or silane that any of our cycles doses is taken only in the pose in which it lands, even where a step makes it on the face. Some have a form that is lower by 0.2 to about 2 eV, so such a step can be far too slow. A larger ligand breaks down only by the one or two routes that a rough search with the learned potential PET-MAD found easiest, and takes H in one order. That choice matters: for one Ru precursor, adding other cycles' carbon fragments cut the growth 7 to 600 times, and the precursor's own deposition thousands of times.", "rates": "Harmonic transition-state theory, on the adsorbates' own modes less a saddle's lowest, with those under 50 cm⁻¹ raised to that, and ideal gases with their full entropy. There's no tunnelling, and equivalent paths count once. Diffusion and a molecule's landing in its adsorbed state are assumed to have no barrier. An atom joins or leaves a solid, with no barrier, as a bare adatom. On a flat face a lone one usually lies well above the solid, so the last ligand may leave more easily at a real step or island. A metal atom can also do so with one of the face's O, as at a kink, and in a further run with one halogen. Either can give etching, which may or may not be real. Where DFT's layers of a compound film's own elements, or of Al or Zn, gather into islands, atoms also pass straight between those and the solids, which can speed etching as well as growth, though a step's values are a lone adatom's. Other atoms first have to leave theirs.", "simulation": "Our own mean-field rate equations, with 15 sites a nm² and nothing fitted to measurements, ran from the clean face for up to 100 cycles. Residues can go on building up for thousands, so even a growth that isn't marked as still changing may later fall, or stop. By-products never return, one with a metal, Si or B but no C or H leaves no faster than its vapour pressure in that functional allows (where it isn't also a reactant, and the calculated solids and 100 Pa of O2 can make it up; RPBE's is often many powers of ten above the others', and can give false etching), and the face keeps its structure. In a cycle, residues stay on top and block the face, and a solid that their chemical potentials favour is only noted. The precursor was also run by itself, on the steps that all its cycles on this face share, and once more with its metal's carbides, nitrides, oxides and phosphides free to grow and one atomic layer of the film within reach. Any carbon of its own can also become graphite, with no barrier, in a third such run, and in no other. In those three its own O, and its N except on a nitride, are crowded as its other fragments are. No other solid has a surface of its own, so the model can miss the growth of an oxide that ends a real window. The cycles ended sooner only where they repeated exactly, or were very slow to integrate. Any others are marked as still changing if their deposit varied by over 5% plus 0.005 atoms a nm² in the last 30, unless they swing. A swing's mean can depend on the time steps. Bare foreign adatoms that are under 1e-20 a site name no solid, unless the face also holds islands of them, or bare carbon chains.", "crowding": "A fragment's binding weakens as in DFT's layers of it, or of one with the same two or more atoms other than H, and steeply beyond the densest, which a small cell can make too sharp for a large ligand. Any other, and NH3, is raised by the layer's spreading pressure times its van der Waals footprint, and if it's volatile by at most its binding. Any attraction in DFT's layers is left out, unless single atoms gather into islands. A gas with a calculated vapour pressure counts as volatile above 1e-4 Pa, a sharp switch that can itself start or stop the growth. Only this cycle's own layers lend their curves, so another cycle on this face may crowd the same fragment differently. A molecule that may lie on top of the layer takes almost no room, so one that evaporates slowly can pile up past a layer. A metal complex's saddle is raised as its reactants are, and any other by the mean of its two sides. There are no hydrogen bonds between unlike species, so NH3 and H2O are hindered too much. In 5678 of our rev-vdW-DF2 calculations of a fragment or a saddle in a layer of another, made after this rule was chosen, the mean rise was 0.52 eV, and 0.80 eV by this rule, whose mean error was 0.50 eV (77% of the rises' mean size). 40% of those layers were of O, CO, Cl or F, and 75% on pure metals. A full layer can jam, since a step's products need their whole size in it, which can give a false lack of growth. Growth can be very sensitive to those sizes: making one residue 7% smaller cut one cycle's a hundredfold, and giving fragments that differ only in H their own sizes, in place of one, moved some onsets by over 200 K, in several functionals alike. The model also assumes that H crowds only H, that bare metal atoms crowd only each other, that a co-reactant's own O, N, halogen, Si, B, Al or Zn species crowd only each other (but for O beside a halide or oxide precursor), and that all the rest crowd each other. In DFT's layers those groups do crowd each other. The assumption stands in for a real layer's defects and for reactions on top of it, so the groups' amounts can add up to more than a real face holds. One further run has a single group. Where a layer was calculated in two cells, and its lone fragment binds more strongly in the wider one than in the narrower, that gain counts as part of the crowding here, also for the fragments that take its curve, and so isn't in the printed steps."}, "checks_against_measurements": ["This model missed our pass mark against published processes (70% of each outcome right, and temperatures within 50 K, better than guessing their median and 75% in order). So did an earlier version, whose cases guided its changes. It ran at its own doses, on flat faces, and is fitted to no case, but wasn't built blind to any. Growth counted, self-limited or not, at any temperature that the paper tried, unless one foreign solid stayed favoured. The figures are rev-vdW-DF2's. Its new cases are too few for a pass. Of 6 processes that grew the metal, it grew it in 3, but all of those are just old cases with one more dose. In 6 that grew an oxide or a nitride, it grew no metal, but nothing else either. For 7 precursors, its temperatures of decomposition were a mean 219 K from the published ones (42% of the absolute temperature; +162 K with its sign), or 120 K (23%; +40 K) if their carbon can become graphite, against 85 K for guessing their median. Many of the published ones are only upper bounds, and one is disputed. On the old cases, which are no test of the changes, it grew the metal in 19 of the 24 that did (RPBE in 4, and rev-vdW-DF2 in 2 if every adsorbate crowds every other), and wrongly in 3 of the 11 that didn't. It was off by 78 K (16%; +58 K) in 18 lowest reported temperatures of growth, against 47 K for guessing, and by 267 K (50%; +255 K) in 8 of decomposition, or 126 K (24%; +37 K) with graphite, against 86 K. Temperatures outside 50 to 650 °C count as those ends, and without graphite 9 of the 15 precursors didn't decompose below 650 °C. Most of the processes that grew the metal burn the ligands of Ru, Rh or Ir, and none confirms the model's growth from a chloride, or of a silicide or an aluminide.", "Against the tabulated enthalpies of 26 whole reactions of 12 precursors (halides, carbonyls and RuO₄), for each molecule of precursor, the mean absolute error was 1.57 eV (47% of the mean size) in rev-vdW-DF2, 1.59 (47%) in r²SCAN+rVV10, 1.94 (57%) in optB88-vdW and 1.76 (52%) in RPBE. Every one was too far uphill in every method, so the methods' spread doesn't show this error. VASP repeated three of them in all but RPBE, and was a further 0.05 to 0.36 eV uphill (2% to 13% of the error). In rev-vdW-DF2, 93 differences between them of over 0.3 eV (5.1 on average) were 15% off, and 95% had the right sign. So rev-vdW-DF2 missed our pass mark (0.5 eV and 15%). For 3 that burn two precursors' ligands, the mean absolute error was 5.53 eV (8.9% of the mean size) in rev-vdW-DF2, 4.46 (7.1%) in r²SCAN+rVV10, 5.67 (9.1%) in optB88-vdW and 4.88 (7.8%) in RPBE. So rev-vdW-DF2 missed our pass mark (the same).", "Against 15 barriers of small molecules on Ru, Rh, Ir and NiAl, derived from measurements (three are those of functionals that match molecular beams, one of them RPBE), the mean absolute error was 0.41 eV (46% of the mean size) in rev-vdW-DF2, 0.50 (55%) in r²SCAN+rVV10, 0.35 (39%) in optB88-vdW and 0.16 (18%) in RPBE. On average rev-vdW-DF2 put the 7 from the gas 0.56 eV (77%) too low, the 5 splittings on the surface 0.29 eV (31%) too low and the 3 recombinations 0.28 eV (22%) too high. In rev-vdW-DF2, 29 differences between them of over 0.2 eV (0.87 on average) were 58% off, and 86% had the right sign. So rev-vdW-DF2 missed our pass mark (0.2 eV and 25%, with differences under 50% off and 85% right in sign). RPBE met it. Trends between faces are barely tested. No measured case had a halogen, a precursor or a large ligand, or was on Mo or a silicide.", "Against 9 binding energies of H, O and small molecules on Ru, Rh and Ir, derived from measurements, the mean absolute error was 0.33 eV (29% of the mean size) in rev-vdW-DF2, 0.49 (43%) in r²SCAN+rVV10, 0.33 (29%) in optB88-vdW and 0.29 (25%) in RPBE. In rev-vdW-DF2, all of them were too strong. RPBE's error is mostly that of NH₃ and two alkanes, which it binds too weakly or not at all. In rev-vdW-DF2, 7 differences between them of over 0.2 eV (0.61 on average) were 25% off, and 100% had the right sign. So rev-vdW-DF2 missed our pass mark (0.2 eV and 25%, with differences under 50% off and 85% right in sign). Trends between faces are barely tested. No measured case had a halogen, a precursor or a large ligand, or was on Mo or a compound."], "this_network": {"fragments": 94, "steps": {"with a saddle": 117, "with no saddle on their lowest proposed path": 1, "with an estimated top": 5, "dropped, since a fragment of theirs falls apart by itself": 3}, "layers": 13}, "how_steps_are_given": "Each functional's list is the reaction energy and the barrier (electronic, in eV), and log10 of the rate constant per second at 200, 300 and 400 °C. All are for the bare face, and count from reactants that lie apart, so crowding changes them. A rate is the constant times each reactant's coverage, and a landing's is for one site at its dose's pressure. The bonds and the prefactor are rev-vdW-DF2's, and the prefactor goes with the electronic barrier at 300 °C. The lists of fastest steps rank only scissions, chosen transfers and desorption, and not additions or most other reverse steps, which may be faster.", "cycle": {"simulation": "rev-vdW-DF2's at 400 °C", "outcome": "self-limited growth", "its last cycle's balance for each Rh atom, to two figures, without traces but with side reactions, which an endless supply of gas can make huge": "Rh(acac)(cod)(g) + 1.7 CH3CH2I(g) + 11 H2(g) → Rh(s) + 2 C2H4(g) + 2 CO(g) + 0.45 I2(g) + 10 CH4(g) + 0.73 HI(g) + 0.057 I(g)", "doubt": "For its gases to leave at 400 °C, the model's crowding has to weaken their binding: I2's by at least 2.2 eV. On a real face they may stay, or react in another way.", "route": "One closed route along that cycle's net flows, for one unit of Rh. Others run beside it, so its net reaction needn't be the balance. On balance this route takes up no CH3CH2I.", "net": {"reaction": "Rh(acac)(cod)(g) + 25/2 H2(g) → Rh(s) + 2 CO(g) + 11 CH4(g)", "electronic energy, and free energy at 200, 300 and 400 °C with each gas at 1 bar, in eV": {"rev-vdW-DF2": [-8.04, -7.51, -7.71, -7.86], "r²SCAN+rVV10": [-9.01, -8.49, -8.69, -8.84], "optB88-vdW": [-8.07, -7.54, -7.74, -7.89], "RPBE": [-10.23, -9.7, -9.9, -10.05]}, "agreement": "The functionals agree on the sign at 300 °C, where they differ by up to 2.19 eV, or 26% of its mean size.", "by_other_methods": {"about": "Enthalpy at 298 K, partly from measurement. The gases and the solid's free atoms are in each method, in Gaussians, with rev-vdW-DF2's vibrations. The atoms condense by their elements' measured enthalpies of sublimation (CRC Handbook, 2000), and a compound forms from its elements in rev-vdW-DF2. It has no spin–orbit coupling, whose lowering of a heavy atom would put deposition further downhill. No rate or simulation uses it. Against the tabulated enthalpies of 12 reductions of gaseous halides and oxides by H₂, the mean absolute error was 0.46 eV (20% of the mean size) in ωB97M-V, 0.55 (23%) in ωB97M(2) and 0.35 (15%) in CCSD(T). So ωB97M-V missed our pass mark (0.5 eV and 15%). On the 26 reactions by which the slabs' methods were checked, the mean absolute error was 0.72 eV (21% of the mean size) in ωB97M-V, 0.85 (25%) in ωB97M(2) and 0.32 (9.4%) in CCSD(T). On the 3 that burn ligands, the mean absolute error was 1.68 eV (2.7% of the mean size) in ωB97M-V, 1.68 (2.7%) in ωB97M(2) and 0.32 (2.1%) in CCSD(T) (on the 1 that gave a value). No scored case had Rh or Ir.", "enthalpy_at_25_°C_eV": {"CCSD(T)": -8.12, "ωB97M-V": -8.69, "ωB97M(2)": -8.19}}}, "doses": [{"dose": "Rh(acac)(cod)", "sum": "Rh(acac)(cod)(g) → Rh(s) + CCHCHCHC* + 3/2 CCHCHC* + 2 CO(g) + 13/2 H2(g)", "steps": [{"step": "Rh(acac)(cod)(g) → Rh(acac)(cod)*", "rev-vdW-DF2": [-2.69, 0.0, 3.7, 3.6, 3.6], "r²SCAN+rVV10": [-3.38, 0.0, 3.7, 3.6, 3.6], "optB88-vdW": [-2.74, 0.0, 3.7, 3.6, 3.6], "RPBE": [0.5, 0.5, -8.7, -7.8, -7.1]}, {"step": "Rh(acac)(cod)* → Rh(cod)* + acac*", "rev-vdW-DF2": [0.01, 0.35, 10.0, 10.7, 11.2], "r²SCAN+rVV10": [0.12, 0.48, 8.7, 9.6, 10.3], "optB88-vdW": [0.04, 0.36, 9.9, 10.6, 11.1], "RPBE": [-0.37, 0.08, 12.9, 13.1, 13.1], "bonds_at_the_saddle": "Rh–O 3.06 Å", "log10_prefactor": 13.8}, {"step": "Rh(cod)* → Rh(cyclo[CH2CH2CHCHCH2CHCHCH])* + H*", "rev-vdW-DF2": [0.12, 0.98, 3.3, 4.9, 6.0], "r²SCAN+rVV10": [0.09, 0.9, 4.1, 5.5, 6.6], "optB88-vdW": [0.18, 1.06, 2.4, 4.2, 5.4], "RPBE": [0.2, 1.36, -0.8, 1.5, 3.2], "bonds_at_the_saddle": "C–H 1.18 Å", "log10_prefactor": 13.5}, {"step": "Rh(cyclo[CH2CH2CHCHCH2CHCHCH])* → Rh* + cyclo[CH2CH2CHCHCH2CHCHCH]*", "note": "Its top is the highest of several saddles.", "rev-vdW-DF2": [0.19, 1.14, 1.4, 3.3, 4.5], "r²SCAN+rVV10": [-0.02, 1.01, 2.8, 4.4, 5.5], "optB88-vdW": [0.3, 1.21, 0.6, 2.6, 4.0], "RPBE": [1.02, 1.96, -7.3, -4.0, -1.6], "bonds_at_the_saddle": "Rh–C 2.02 Å", "log10_prefactor": 13.3}, {"step": "cyclo[CH2CH2CHCHCH2CHCHCH]* → cyclo[CH2CHCHCHCH2CHCHCH]* + H*", "rev-vdW-DF2": [-0.43, 0.4, 9.9, 10.5, 10.9], "r²SCAN+rVV10": [-0.5, 0.38, 10.1, 10.6, 11.0], "optB88-vdW": [-0.34, 0.5, 8.9, 9.6, 10.2], "RPBE": [-0.25, 0.55, 8.4, 9.2, 9.8], "bonds_at_the_saddle": "C–H 1.48 Å", "log10_prefactor": 14.0}, {"step": "cyclo[CH2CHCHCHCH2CHCHCH]* → cyclo[CCHCH2CHCHCHCH2CH]* + H*", "rev-vdW-DF2": [0.06, 0.55, 8.6, 9.4, 10.0], "r²SCAN+rVV10": [0.03, 0.55, 8.5, 9.3, 9.9], "optB88-vdW": [0.13, 0.62, 7.8, 8.7, 9.4], "RPBE": [0.11, 0.61, 7.9, 8.8, 9.5], "bonds_at_the_saddle": "C–H 1.62 Å", "log10_prefactor": 14.2}, {"step": "cyclo[CCHCH2CHCHCHCH2CH]* → cyclo[CCCH2CHCHCHCH2CH]* + H*", "rev-vdW-DF2": [-0.12, 0.45, 9.4, 10.1, 10.5], "r²SCAN+rVV10": [-0.14, 0.46, 9.3, 10.0, 10.4], "optB88-vdW": [-0.06, 0.51, 8.8, 9.5, 10.1], "RPBE": [-0.08, 0.5, 8.9, 9.6, 10.1], "bonds_at_the_saddle": "C–H 1.57 Å", "log10_prefactor": 14.0}, {"step": "cyclo[CCCH2CHCHCHCH2CH]* → cyclo[CCCH2CHCHCCH2CH]* + H*", "rev-vdW-DF2": [-0.08, 0.58, 8.2, 9.0, 9.6], "r²SCAN+rVV10": [-0.11, 0.59, 8.0, 8.9, 9.5], "optB88-vdW": [0.08, 0.73, 6.6, 7.7, 8.5], "RPBE": [0.13, 0.79, 6.0, 7.2, 8.1], "bonds_at_the_saddle": "C–H 1.52 Å", "log10_prefactor": 14.1}, {"step": "cyclo[CCCH2CHCHCCH2CH]* → cyclo[CCCH2CHCHCCHCH]* + H*", "rev-vdW-DF2": [-0.29, 0.53, 9.0, 9.7, 10.3], "r²SCAN+rVV10": [-0.36, 0.49, 9.4, 10.1, 10.6], "optB88-vdW": [-0.18, 0.66, 7.6, 8.6, 9.3], "RPBE": [-0.19, 0.64, 7.9, 8.8, 9.5], "bonds_at_the_saddle": "C–H 1.49 Å", "log10_prefactor": 14.4}, {"step": "cyclo[CCCH2CHCHCCHCH]* → cyclo[CCCHCHCCHCHCH]* + H*", "rev-vdW-DF2": [-0.32, 0.69, 7.0, 8.1, 8.8], "r²SCAN+rVV10": [-0.42, 0.64, 7.4, 8.4, 9.2], "optB88-vdW": [-0.28, 0.76, 6.1, 7.4, 8.3], "RPBE": [-0.28, 0.75, 6.2, 7.5, 8.3], "bonds_at_the_saddle": "C–H 1.48 Å", "log10_prefactor": 14.1}, {"step": "cyclo[CCCHCHCCHCHCH]* → CCHCHCHCCHCHC*", "rev-vdW-DF2": [-0.56, 0.98, 3.1, 4.8, 6.1], "r²SCAN+rVV10": [-0.74, 0.96, 3.2, 4.9, 6.2], "optB88-vdW": [-0.52, 1.02, 2.5, 4.4, 5.7], "RPBE": [-0.53, 1.0, 2.8, 4.6, 5.9], "bonds_at_the_saddle": "C–C 1.95 Å", "log10_prefactor": 13.4}, {"step": "acac* → CH3C(O)CHC(CH2)O* + H*", "rev-vdW-DF2": [-0.29, 0.39, 10.5, 11.1, 11.4], "r²SCAN+rVV10": [-0.41, 0.32, 11.2, 11.6, 11.9], "optB88-vdW": [-0.25, 0.46, 9.8, 10.4, 10.9], "RPBE": [-0.26, 0.43, 10.1, 10.7, 11.2], "bonds_at_the_saddle": "C–H 1.42 Å", "log10_prefactor": 14.5}, {"step": "CH3C(O)CHC(CH2)O* → CH2C(O)CHC(CH2)O* + H*", "rev-vdW-DF2": [-0.4, 0.26, 10.7, 10.9, 11.1], "r²SCAN+rVV10": [-0.52, 0.2, 11.3, 11.4, 11.6], "optB88-vdW": [-0.29, 0.39, 9.3, 9.8, 10.2], "RPBE": [-0.12, 0.52, 7.9, 8.7, 9.2], "bonds_at_the_saddle": "C–H 1.44 Å", "log10_prefactor": 13.2}, {"step": "CH2C(O)CHC(CH2)O* → CH2C(O)CHC(CH)O* + H*", "rev-vdW-DF2": [0.54, 1.13, 3.2, 5.1, 6.4], "r²SCAN+rVV10": [0.63, 1.24, 2.0, 4.1, 5.5], "optB88-vdW": [0.62, 1.2, 2.4, 4.4, 5.8], "RPBE": [0.38, 0.99, 4.7, 6.3, 7.4], "bonds_at_the_saddle": "C–H 1.58 Å", "log10_prefactor": 15.0}, {"step": "CH2C(O)CHC(CH)O* → CH2C(O)CHCO* + CH*", "rev-vdW-DF2": [-0.68, 0.52, 7.8, 8.7, 9.4], "r²SCAN+rVV10": [-0.86, 0.52, 7.8, 8.7, 9.4], "optB88-vdW": [-0.59, 0.6, 7.0, 8.1, 8.8], "RPBE": [-0.45, 0.65, 6.4, 7.6, 8.4], "bonds_at_the_saddle": "C–C 1.82 Å", "log10_prefactor": 13.3}, {"step": "CCHCHCHCCHCHC* → CCHCHCHC* + CHCHC*", "rev-vdW-DF2": [0.22, 1.32, 0.3, 2.7, 4.4], "r²SCAN+rVV10": [0.16, 1.37, -0.3, 2.2, 4.0], "optB88-vdW": [0.2, 1.28, 0.7, 3.0, 4.7], "RPBE": [0.06, 1.23, 1.3, 3.5, 5.1], "bonds_at_the_saddle": "C–C 2.01 Å", "log10_prefactor": 14.3}, {"step": "CH2C(O)CHCO* → CH2C(CH)O* + CO*", "rev-vdW-DF2": [-0.26, 0.82, 5.4, 6.9, 7.9], "r²SCAN+rVV10": [-0.28, 0.91, 4.4, 6.1, 7.3], "optB88-vdW": [-0.23, 0.81, 5.5, 7.0, 8.0], "RPBE": [-0.44, 0.6, 7.7, 8.8, 9.6], "bonds_at_the_saddle": "C–C 1.83 Å", "log10_prefactor": 14.1}, {"step": "CH2C(CH)O* → CH2C(C)O* + H*", "rev-vdW-DF2": [-0.1, 0.45, 10.3, 10.9, 11.4], "r²SCAN+rVV10": [-0.17, 0.56, 9.1, 10.0, 10.6], "optB88-vdW": [-0.02, 0.47, 10.1, 10.8, 11.3], "RPBE": [-0.04, 0.23, 12.6, 12.9, 13.1], "bonds_at_the_saddle": "C–H 1.55 Å", "log10_prefactor": 14.9}, {"step": "CH2C(C)O* → CH2CO* + C*", "rev-vdW-DF2": [-0.29, 0.55, 8.4, 9.3, 10.0], "r²SCAN+rVV10": [-0.39, 0.65, 7.3, 8.5, 9.3], "optB88-vdW": [-0.27, 0.54, 8.5, 9.4, 10.1], "RPBE": [-0.27, 0.39, 10.1, 10.8, 11.2], "bonds_at_the_saddle": "C–C 1.99 Å", "log10_prefactor": 14.2}, {"step": "CH2CO* → CHCO* + H*", "rev-vdW-DF2": [-0.17, 0.5, 9.6, 10.3, 10.8], "r²SCAN+rVV10": [-0.14, 0.56, 8.9, 9.7, 10.3], "optB88-vdW": [-0.12, 0.55, 9.0, 9.8, 10.4], "RPBE": [-0.26, 0.4, 10.6, 11.2, 11.6], "bonds_at_the_saddle": "C–H 1.54 Å", "log10_prefactor": 14.7}, {"step": "CHCO* → CO* + CH*", "rev-vdW-DF2": [-1.19, 0.24, 11.0, 11.4, 11.7], "r²SCAN+rVV10": [-1.33, 0.2, 11.4, 11.8, 12.0], "optB88-vdW": [-1.13, 0.32, 10.1, 10.7, 11.0], "RPBE": [-1.11, 0.31, 10.2, 10.8, 11.1], "bonds_at_the_saddle": "C–C 1.59 Å", "log10_prefactor": 13.5}, {"step": "CO* → CO(g)", "times": "2", "rev-vdW-DF2": [2.1, 2.1, -5.7, -1.9, 0.7], "r²SCAN+rVV10": [2.3, 2.3, -7.8, -3.7, -0.8], "optB88-vdW": [2.0, 2.0, -4.6, -1.0, 1.5], "RPBE": [1.58, 1.58, -0.2, 2.7, 4.6], "log10_prefactor": 16.6}, {"step": "2 CH* → C2H2*", "times": "1/2", "rev-vdW-DF2": [0.46, 1.14, 0.6, 2.8, 4.3], "r²SCAN+rVV10": [0.57, 1.21, -0.1, 2.1, 3.7], "optB88-vdW": [0.4, 1.13, 0.7, 2.9, 4.4], "RPBE": [0.4, 1.13, 0.8, 2.9, 4.4], "bonds_at_the_saddle": "C–C 2.31 Å", "log10_prefactor": 12.8}, {"step": "C2H2* → CHC* + H*", "times": "1/2", "rev-vdW-DF2": [0.27, 0.97, 4.6, 6.2, 7.3], "r²SCAN+rVV10": [0.17, 0.93, 5.1, 6.6, 7.7], "optB88-vdW": [0.4, 1.09, 3.3, 5.1, 6.4], "RPBE": [0.39, 1.09, 3.3, 5.1, 6.4], "bonds_at_the_saddle": "C–H 1.61 Å", "log10_prefactor": 14.7}, {"step": "CHC* + CH* → CHCHC*", "times": "1/2", "rev-vdW-DF2": [0.07, 1.21, 0.1, 2.3, 3.9], "r²SCAN+rVV10": [0.16, 1.35, -1.4, 1.2, 2.9], "optB88-vdW": [0.0, 1.17, 0.5, 2.7, 4.2], "RPBE": [0.01, 1.19, 0.3, 2.5, 4.1], "bonds_at_the_saddle": "C–C 2.00 Å", "log10_prefactor": 13.0}, {"step": "CHCHC* + CH* → CHCHCHC*", "times": "1/2", "rev-vdW-DF2": [0.0, 0.92, 3.0, 4.7, 5.9], "r²SCAN+rVV10": [0.09, 1.05, 1.6, 3.6, 5.0], "optB88-vdW": [0.0, 0.94, 2.7, 4.5, 5.7], "RPBE": [0.01, 0.95, 2.7, 4.5, 5.7], "bonds_at_the_saddle": "C–C 1.94 Å", "log10_prefactor": 12.8}, {"step": "CHCHCHC* → CCHCHC* + H*", "times": "1/2", "rev-vdW-DF2": [-0.25, 0.33, 10.8, 11.2, 11.5], "r²SCAN+rVV10": [-0.31, 0.3, 11.0, 11.4, 11.7], "optB88-vdW": [-0.21, 0.38, 10.2, 10.7, 11.1], "RPBE": [-0.23, 0.36, 10.4, 10.9, 11.3], "bonds_at_the_saddle": "C–H 1.57 Å", "log10_prefactor": 14.1}, {"step": "CHCHC* + C* → CCHCHC*", "rev-vdW-DF2": [-0.54, 0.99, 2.3, 4.2, 5.5], "r²SCAN+rVV10": [-0.39, 1.15, 0.7, 2.8, 4.3], "optB88-vdW": [-0.56, 1.0, 2.2, 4.1, 5.4], "RPBE": [-0.59, 0.99, 2.4, 4.2, 5.5], "bonds_at_the_saddle": "C–C 2.08 Å", "log10_prefactor": 12.9}, {"step": "2 H* → H2*, with no saddle by assumption", "times": "13/2", "note": "Many starts of H2* fell apart as they relaxed on the learned potential PET-MAD, so the simulation lets it split and rejoin with no saddle, beside any path that has one. DFT didn't test that.", "reaction_energy_eV": {"rev-vdW-DF2": 0.57, "r²SCAN+rVV10": 0.62, "optB88-vdW": 0.53, "RPBE": 0.53}}, {"step": "H2* → H2(g)", "times": "13/2", "rev-vdW-DF2": [0.47, 0.47, 9.4, 10.2, 10.7], "r²SCAN+rVV10": [0.65, 0.65, 7.4, 8.6, 9.3], "optB88-vdW": [0.39, 0.39, 10.3, 10.9, 11.3], "RPBE": [0.22, 0.22, 12.0, 12.3, 12.6], "log10_prefactor": 14.3}, {"step": "Rh* → Rh(s)", "reaction_energy_eV": {"rev-vdW-DF2": -1.55, "r²SCAN+rVV10": -1.62, "optB88-vdW": -1.47, "RPBE": -1.36}}]}, {"dose": "H2", "sum": "CCHCHCHC* + 3/2 CCHCHC* + 19 H2(g) → 11 CH4(g)", "steps": [{"step": "CCHCHCHC* → CHCHCHC* + C*", "rev-vdW-DF2": [0.58, 1.68, -4.7, -1.6, 0.5], "r²SCAN+rVV10": [0.44, 1.68, -4.7, -1.7, 0.5], "optB88-vdW": [0.71, 1.69, -4.8, -1.8, 0.4], "RPBE": [0.76, 1.72, -5.2, -2.0, 0.2], "bonds_at_the_saddle": "C–C 2.31 Å", "log10_prefactor": 13.1}, {"step": "H2(g) → H2*", "times": "19", "rev-vdW-DF2": [-0.47, 0.0, 5.8, 5.7, 5.7], "r²SCAN+rVV10": [-0.65, 0.0, 5.8, 5.7, 5.7], "optB88-vdW": [-0.39, 0.0, 5.8, 5.7, 5.7], "RPBE": [-0.22, 0.0, 5.8, 5.7, 5.7]}, {"step": "H2* → 2 H*", "times": "19", "rev-vdW-DF2": [-0.57, 0.02, 13.0, 13.1, 13.1], "r²SCAN+rVV10": [-0.62, 0.01, 13.0, 13.1, 13.1], "optB88-vdW": [-0.53, 0.04, 13.0, 13.1, 13.1], "RPBE": [-0.53, 0.03, 13.0, 13.1, 13.1], "bonds_at_the_saddle": "H–H 1.17 Å", "log10_prefactor": 13.3}, {"step": "CCHCHC* + H* → CHCHCHC*", "times": "3/2", "rev-vdW-DF2": [0.25, 0.58, 7.1, 8.2, 9.0], "r²SCAN+rVV10": [0.31, 0.62, 6.7, 7.8, 8.7], "optB88-vdW": [0.21, 0.58, 7.0, 8.1, 8.9], "RPBE": [0.23, 0.59, 7.0, 8.1, 8.9], "bonds_at_the_saddle": "C–H 1.57 Å", "log10_prefactor": 13.3}, {"step": "CHCHCHC* → CHCHC* + CH*", "times": "5/2", "rev-vdW-DF2": [0.0, 0.92, 3.6, 5.3, 6.4], "r²SCAN+rVV10": [-0.09, 0.96, 3.2, 4.9, 6.1], "optB88-vdW": [0.0, 0.94, 3.4, 5.1, 6.3], "RPBE": [-0.01, 0.94, 3.5, 5.1, 6.3], "bonds_at_the_saddle": "C–C 1.94 Å", "log10_prefactor": 13.4}, {"step": "CHCHC* → CHC* + CH*", "times": "5/2", "rev-vdW-DF2": [-0.07, 1.14, 2.0, 4.1, 5.5], "r²SCAN+rVV10": [-0.16, 1.19, 1.5, 3.6, 5.1], "optB88-vdW": [0.0, 1.17, 1.7, 3.8, 5.2], "RPBE": [-0.01, 1.18, 1.6, 3.7, 5.2], "bonds_at_the_saddle": "C–C 2.00 Å", "log10_prefactor": 14.1}, {"step": "CHC* + H* → C2H2*", "times": "5/2", "rev-vdW-DF2": [-0.27, 0.7, 6.0, 7.3, 8.3], "r²SCAN+rVV10": [-0.17, 0.75, 5.4, 6.8, 7.8], "optB88-vdW": [-0.4, 0.7, 6.0, 7.3, 8.3], "RPBE": [-0.39, 0.7, 6.0, 7.3, 8.2], "bonds_at_the_saddle": "C–H 1.61 Å", "log10_prefactor": 13.5}, {"step": "C2H2* → 2 CH*", "times": "5/2", "rev-vdW-DF2": [-0.46, 0.68, 6.0, 7.1, 8.0], "r²SCAN+rVV10": [-0.57, 0.65, 6.3, 7.4, 8.2], "optB88-vdW": [-0.4, 0.73, 5.4, 6.7, 7.6], "RPBE": [-0.4, 0.72, 5.5, 6.8, 7.7], "bonds_at_the_saddle": "C–C 2.31 Å", "log10_prefactor": 13.1}, {"step": "C* + H* → CH*", "rev-vdW-DF2": [-0.28, 0.74, 5.5, 6.9, 7.8], "r²SCAN+rVV10": [-0.17, 0.82, 4.7, 6.2, 7.3], "optB88-vdW": [-0.35, 0.74, 5.5, 6.9, 7.9], "RPBE": [-0.37, 0.73, 5.6, 7.0, 8.0], "bonds_at_the_saddle": "C–H 1.61 Å", "log10_prefactor": 13.4}, {"step": "CH* + H* → CH2*", "times": "11", "rev-vdW-DF2": [0.59, 0.64, 6.3, 7.5, 8.4], "r²SCAN+rVV10": [0.65, 0.69, 5.7, 7.1, 8.0], "optB88-vdW": [0.56, 0.64, 6.3, 7.6, 8.4], "RPBE": [0.55, 0.62, 6.6, 7.8, 8.6], "bonds_at_the_saddle": "C–H 1.44 Å", "log10_prefactor": 13.2}, {"step": "CH2* + H* → CH3*", "times": "11", "rev-vdW-DF2": [0.18, 0.59, 6.7, 7.9, 8.7], "r²SCAN+rVV10": [0.23, 0.64, 6.1, 7.4, 8.3], "optB88-vdW": [0.12, 0.58, 6.8, 7.9, 8.8], "RPBE": [0.14, 0.58, 6.8, 7.9, 8.8], "bonds_at_the_saddle": "C–H 1.58 Å", "log10_prefactor": 13.1}, {"step": "CH3* + H* → CH4*", "times": "11", "rev-vdW-DF2": [0.05, 0.67, 6.7, 8.0, 9.0], "r²SCAN+rVV10": [0.22, 0.79, 5.3, 6.9, 8.1], "optB88-vdW": [-0.15, 0.57, 7.7, 8.9, 9.8], "RPBE": [-0.47, 0.44, 9.0, 10.0, 10.7], "bonds_at_the_saddle": "C–H 1.55 Å", "log10_prefactor": 13.9}, {"step": "CH4* → CH4(g)", "times": "11", "rev-vdW-DF2": [0.14, 0.14, 11.2, 11.3, 11.3], "r²SCAN+rVV10": [0.21, 0.21, 10.6, 10.8, 10.9], "optB88-vdW": [0.19, 0.19, 10.8, 10.9, 11.0], "RPBE": [-0.11, 0.0, 13.0, 13.1, 13.1], "log10_prefactor": 12.6}]}]}, "competing_reactions": {"fastest_steps_of_each_reactant_and_ligand": {"Rh(acac)(cod)*": [{"step": "Rh(acac)(cod)* → Rh(cod)* + acac*", "values": "as above"}, {"step": "Rh(acac)(cod)* → Rh(CH3C(O)CHC(CH2)O)(cod)* + H*", "rev-vdW-DF2": [-0.3, 0.44, 9.5, 10.1, 10.5], "r²SCAN+rVV10": [-0.43, 0.38, 10.1, 10.6, 11.0], "optB88-vdW": [-0.22, 0.55, 8.4, 9.2, 9.8], "RPBE": [-0.17, 0.55, 8.3, 9.1, 9.7], "bonds_at_the_saddle": "C–H 1.40 Å", "log10_prefactor": 14.0}, {"step": "Rh(acac)(cod)* → Rh(cyclo[CH2CH2CHCHCH2CHCHCH])(acac)* + H*", "rev-vdW-DF2": [-0.28, 0.74, 6.5, 7.6, 8.4], "r²SCAN+rVV10": [-0.43, 0.71, 6.8, 7.8, 8.6], "optB88-vdW": [-0.13, 0.89, 4.9, 6.2, 7.2], "RPBE": [0.23, 1.06, 3.1, 4.8, 6.0], "bonds_at_the_saddle": "C–H 1.54 Å", "log10_prefactor": 14.1}, {"step": "Rh(acac)(cod)* → Rh(acac)(cod)(g)", "rev-vdW-DF2": [2.69, 2.69, -8.6, -3.6, -0.1], "r²SCAN+rVV10": [3.38, 3.38, -16.0, -9.6, -5.2], "optB88-vdW": [2.74, 2.74, -9.2, -4.1, -0.5], "RPBE": [-0.5, 0.0, 13.0, 13.1, 13.1], "log10_prefactor": 20.0}], "CH3CH2I*": [{"step": "CH3CH2I* → C2H4* + H* + I*", "note": "In DFT further bonds parted beyond its top. No minimum was found for CH2CH2I*, whose pieces stand for it.", "rev-vdW-DF2": [-1.58, 0.19, 11.8, 12.0, 12.2], "r²SCAN+rVV10": [-1.86, 0.21, 11.7, 11.9, 12.0], "optB88-vdW": [-1.49, 0.2, 11.7, 11.9, 12.1], "RPBE": [-1.22, 0.26, 11.1, 11.4, 11.6], "bonds_at_the_saddle": "C–H 1.20 Å", "log10_prefactor": 13.7}, {"step": "CH3CH2I* → C2H5* + I*", "rev-vdW-DF2": [-1.21, 0.39, 9.6, 10.2, 10.7], "r²SCAN+rVV10": [-1.4, 0.39, 9.6, 10.2, 10.7], "optB88-vdW": [-1.21, 0.4, 9.5, 10.1, 10.6], "RPBE": [-1.01, 0.54, 8.0, 8.9, 9.5], "bonds_at_the_saddle": "C–I 2.73 Å", "log10_prefactor": 13.6}, {"step": "CH3CH2I* → CH3CH2I(g)", "rev-vdW-DF2": [1.34, 1.34, 2.5, 4.8, 6.5], "r²SCAN+rVV10": [1.57, 1.57, 0.1, 2.8, 4.7], "optB88-vdW": [1.32, 1.32, 2.7, 5.0, 6.6], "RPBE": [0.32, 0.32, 13.0, 13.1, 13.1], "log10_prefactor": 16.6}], "H2*": [{"step": "H2* → 2 H*", "values": "as above"}, {"step": "H2* → H2(g)", "values": "as above"}], "acac*": [{"step": "acac* → CH3C(O)CHC(CH2)O* + H*", "values": "as above"}], "cod*": [{"step": "cod* → cyclo[CH2CH2CHCHCH2CHCHCH]* + H*", "rev-vdW-DF2": [-0.63, 0.23, 11.5, 11.7, 11.9], "r²SCAN+rVV10": [-0.7, 0.22, 11.5, 11.7, 11.9], "optB88-vdW": [-0.54, 0.31, 10.6, 11.0, 11.3], "RPBE": [-0.46, 0.35, 10.1, 10.6, 11.0], "bonds_at_the_saddle": "C–H 1.33 Å", "log10_prefactor": 13.7}, {"step": "cod* → cod(g)", "rev-vdW-DF2": [2.06, 2.06, -3.5, 0.4, 3.1], "r²SCAN+rVV10": [2.57, 2.57, -9.0, -4.1, -0.8], "optB88-vdW": [1.95, 1.95, -2.3, 1.3, 3.9], "RPBE": [-0.06, 0.0, 13.0, 13.1, 13.1], "log10_prefactor": 18.5}]}, "the_precursor_alone": {"about": "One dose and purge of the precursor on the clean face at 400 °C, in rev-vdW-DF2's simulation.", "gases_given_off_less_taken_up_per_nm2": {"H2(g)": 11, "CO(g)": 3.3, "Rh(acac)(cod)(g)": -1.7}, "left_on_each_nm2": {"CCHCHC*": 2.9, "CCHCHCHC*": 1.4}, "one_of_its_routes": "Rh(acac)(cod)(g) → Rh(s) + CCHCHCHC* + 3/2 CCHCHC* + 2 CO(g) + 13/2 H2(g)", "steps": [{"step": "Rh(acac)(cod)(g) → Rh(acac)(cod)*", "values": "as above"}, {"step": "Rh(acac)(cod)* → Rh(cod)* + acac*", "values": "as above"}, {"step": "Rh(cod)* → Rh(cyclo[CH2CH2CHCHCH2CHCHCH])* + H*", "values": "as above"}, {"step": "Rh(cyclo[CH2CH2CHCHCH2CHCHCH])* → Rh* + cyclo[CH2CH2CHCHCH2CHCHCH]*", "values": "as above"}, {"step": "cyclo[CH2CH2CHCHCH2CHCHCH]* → cyclo[CH2CHCHCHCH2CHCHCH]* + H*", "values": "as above"}, {"step": "cyclo[CH2CHCHCHCH2CHCHCH]* → cyclo[CCHCH2CHCHCHCH2CH]* + H*", "values": "as above"}, {"step": "cyclo[CCHCH2CHCHCHCH2CH]* → cyclo[CCCH2CHCHCHCH2CH]* + H*", "values": "as above"}, {"step": "cyclo[CCCH2CHCHCHCH2CH]* → cyclo[CCCH2CHCHCCH2CH]* + H*", "values": "as above"}, {"step": "cyclo[CCCH2CHCHCCH2CH]* → cyclo[CCCH2CHCHCCHCH]* + H*", "values": "as above"}, {"step": "cyclo[CCCH2CHCHCCHCH]* → cyclo[CCCHCHCCHCHCH]* + H*", "values": "as above"}, {"step": "cyclo[CCCHCHCCHCHCH]* → CCHCHCHCCHCHC*", "values": "as above"}, {"step": "acac* → CH3C(O)CHC(CH2)O* + H*", "values": "as above"}, {"step": "CH3C(O)CHC(CH2)O* → CH2C(O)CHC(CH2)O* + H*", "values": "as above"}, {"step": "CH2C(O)CHC(CH2)O* → CH2C(O)CHC(CH)O* + H*", "values": "as above"}, {"step": "CH2C(O)CHC(CH)O* → CH2C(O)CHCO* + CH*", "values": "as above"}, {"step": "CCHCHCHCCHCHC* → CCHCHCHC* + CHCHC*", "values": "as above"}, {"step": "CH2C(O)CHCO* → CH2C(CH)O* + CO*", "values": "as above"}, {"step": "CH2C(CH)O* → CH2C(C)O* + H*", "values": "as above"}, {"step": "CH2C(C)O* → CH2CO* + C*", "values": "as above"}, {"step": "CH2CO* → CHCO* + H*", "values": "as above"}, {"step": "CHCO* → CO* + CH*", "values": "as above"}, {"step": "CO* → CO(g)", "times": "2", "values": "as above"}, {"step": "2 CH* → C2H2*", "times": "1/2", "values": "as above"}, {"step": "C2H2* → CHC* + H*", "times": "1/2", "values": "as above"}, {"step": "CHC* + CH* → CHCHC*", "times": "1/2", "values": "as above"}, {"step": "CHCHC* + CH* → CHCHCHC*", "times": "1/2", "values": "as above"}, {"step": "CHCHCHC* → CCHCHC* + H*", "times": "1/2", "values": "as above"}, {"step": "CHCHC* + C* → CCHCHC*", "values": "as above"}, {"step": "2 H* → H2*, with no saddle by assumption", "times": "13/2", "values": "as above"}, {"step": "H2* → H2(g)", "times": "13/2", "values": "as above"}, {"step": "Rh* → Rh(s)", "values": "as above"}]}, "by_thermodynamics": {"about": "Each reactant's most favourable overall reaction by itself or with the film, whatever its rate, among the calculated solids and this network's gases, by rev-vdW-DF2's free energy at 300 °C.", "Rh(acac)(cod)": {"reaction": "Rh(acac)(cod)(g) → Rh(s) + 29/4 C(s) + CO2(g) + 19/4 CH4(g)", "electronic energy, and free energy at 200, 300 and 400 °C with each gas at 1 bar, in eV": {"rev-vdW-DF2": [-4.42, -7.87, -8.51, -9.13], "r²SCAN+rVV10": [-4.42, -7.87, -8.51, -9.14], "optB88-vdW": [-4.48, -7.93, -8.57, -9.19], "RPBE": [-4.36, -7.81, -8.45, -9.07]}, "agreement": "The functionals agree on the sign at 300 °C, where they differ by up to 0.12 eV, or 1% of its mean size."}, "CH3CH2I": {"reaction": "1/3 Rh(s) + CH3CH2I(g) → 1/3 RhI3(s) + 3/4 C(s) + 5/4 CH4(g)", "electronic energy, and free energy at 200, 300 and 400 °C with each gas at 1 bar, in eV": {"rev-vdW-DF2": [-1.23, -1.23, -1.22, -1.21], "r²SCAN+rVV10": [-1.34, -1.34, -1.33, -1.33], "optB88-vdW": [-1.33, -1.33, -1.32, -1.32], "RPBE": [-0.8, -0.8, -0.79, -0.78]}, "agreement": "The functionals agree on the sign at 300 °C, where they differ by up to 0.54 eV, or 46% of its mean size."}, "H2": "none"}, "decomposition_in_the_gas": {"method": "Single points in Gaussian bases in our DFT code, on PBE0-D3(BJ) structures, for the single steps that a search with the learned potential OrbMol-v2 found likeliest. Saddles have transition-state theory's rates, and bonds that break without one a ceiling, from rejoining at every collision. The rates are for 10 Pa of the vapour in 100 Pa of N2, and are forward ones alone, so less is lost where the products rejoin. Surfaces, chains and routes of several steps aren't counted, and can be far faster. Against 5 measured rates of silanes' and aluminium alkyls' eliminations at high pressure, the rates were off by a mean factor of 18.1 in ωB97M-V, 19.8 in PBE0-D3(BJ) and 86.0 in r²SCAN-D4. As free-energy barriers, in ωB97M-V, 8 differences between them of over 0.2 eV (0.68 on average) were 29% off, and 100% had the right sign. So ωB97M-V missed our pass mark (tenfold, with differences under 50% off and 85% right in sign). No transition metal's rate was checked, nor the slowing at low pressure. These rates aren't in the simulation.", "Rh(acac)(cod)": {"fastest_at_400_°C": "Rh(acac)(cod) → Rh(CH3)(cod) + CH3C(O)CHCO", "doubts": ["A cyclic diene can pass its hydrogens to the metal and on to another ligand, or lose them as H2, in several steps, which the total lacks."], "log10 of a ceiling on the calculated channels' forward rate per second at 200, 300 and 400 °C": {"ωB97M-V": [-12.1, -6.2, -2.0], "PBE0-D3(BJ)": [-12.2, -6.2, -2.1], "r²SCAN-D4": [-12.0, -6.1, -1.9], "ωB97M(2)": [-13.1, -7.0, -2.7], "CCSD(T)": [-12.6, -6.6, -2.4]}}, "CH3CH2I": {"fastest_at_400_°C": "CH3CH2I → C2H5 + I", "log10 of a ceiling on the calculated channels' forward rate per second at 200, 300 and 400 °C": {"ωB97M-V": [-9.1, -5.1, -2.4], "PBE0-D3(BJ)": [-9.4, -5.3, -2.5], "r²SCAN-D4": [-8.0, -4.2, -1.5], "ωB97M(2)": [-10.2, -6.0, -3.1], "CCSD(T)": [-10.0, -5.8, -3.0]}}, "H2": {"fastest_at_400_°C": "H2 → 2 H", "log10 of a ceiling on the calculated channels' forward rate per second at 200, 300 and 400 °C": {"ωB97M-V": [-39.8, -31.6, -25.8], "PBE0-D3(BJ)": [-38.0, -30.1, -24.5], "r²SCAN-D4": [-39.4, -31.3, -25.6], "ωB97M(2)": [-39.8, -31.6, -25.8], "CCSD(T)": [-40.2, -31.9, -26.1]}}}}, "simulated_growth": {"about": "Simulated every 25 °C. Growth is the metal's atoms a nm² in the last cycle, and counts from 0.15. It's unlimited, as in chemical vapour deposition, if it's over 30 or if a dose of the precursor by itself still deposits over a quarter as much after 200 to 1,900 s of it, on the shared steps, which lack any traps or routes that this cycle's add. That deposit may then still be changing, by tenfold or more. What one reactant deposits otherwise is named at about that share, and etching is a net loss of the metal. Such rates assume an endless supply of gas. Self-limited growth needn't be saturated, since the cycle may clear the residues that stop a reactant by itself. A window is where growth is self-limited, the metal's share of the deposit is within 9 at.% of the film's, the precursor doesn't go on depositing with its residues, and no foreign solid is named. One is named only if it's favoured at the end of every dose (in unlimited growth, of the precursor's), among the elements and the incomplete set of compounds, nearly all binary, that were calculated. The face also has to hold over one atom a nm² of each of its foreign elements, even if only in whole ligands, so a solid may be favoured within a window too. Of several, the one that gains most for each of its atoms is named, though another may be more stable. Where the cycles swing, and no solid passes that test in all of them, one that passes it in over half of them is named. Wherever growth passed those tests as self-limited, up to five cycles were also run with the precursor's dose 100 times as long, and likewise with that of any co-reactant with Al or Zn. The precursor's part of a deposit is its metal, and that co-reactant's is all the rest. Unless that part was then under 4.5 atoms a nm², or under 7.5 times the usual growth, whole runs followed with the dose 10 and 100 times as long, and one that swings gives its mean. A rise from one length to the next is steep if each usual dose's length adds over 0.15 atoms a nm², and over a quarter of the usual growth. Growth doesn't count as self-limited where that part passes 45 atoms a nm² (80 for the precursor on a metal, with a co-reactant of Si or B, or with one of Al or Zn where the precursor alone deposits under 0.15) with or after a steep rise, even if it then levels off. Where the hundredfold dose gave under 45, but over 13.5 and over 22.5 times the usual growth, a dose 1,000 times as long was run too, which counts only if its own rise is steep. All those runs start from the clean face, which a longer dose can poison sooner, so a rise can be missed. The amounts are given up to 400 °C, and not for the further runs. All four functionals put every checked deposition from a halide, a carbonyl or RuO4 too far uphill, by about half of its enthalpy's mean size, so a lack of growth, or etching, may be false even where they agree.", "doubt": "The precursor's carbon has no sink in the model's main runs, so any that stays shuts the face, and limits the growth by assumption. A lack of deposition by the precursor alone, or a window's upper end, is therefore no sign that it's stable. In the other limit, if its carbon can also become graphite with no barrier, which may be too easy, the precursor alone first goes on depositing at 375 °C in rev-vdW-DF2. Only bare C atoms and chains become graphite, so any other fragments can jam the face, and delay that by over 100 K. At 225 to 250 °C in optB88-vdW the cycles don't settle, but swing, and their mean is given. Such swings need the model's uniform layer, and may not be real.", "rev-vdW-DF2": {"outcomes": {"50 to 75 °C": "no growth of Rh", "100 to 250 °C": "no growth of Rh, with solid C favoured", "275 °C": "no growth of Rh", "300 to 350 °C": "self-limited growth, with solid C favoured", "375 to 650 °C": "self-limited growth"}, "°C": [100, 150, 200, 250, 300, 350, 400], "Rh in a cycle": [0, 0, 0.0078, 0.1, 0.35, 1.2, 1.6], "Rh from the precursor alone, with no sink for its carbon": [0, 0, 0, 0, 0, 0, 0], "Rh from the precursor alone, if its residues can form solids, and its carbon graphite, with no barrier": [0, 0, 0, 0, 0, 0, 2.6], "earlier_cycles_that_did_grow_where_the_last_doesn't,_if_ten_or_more": {"250 °C": 12, "275 °C": 12}, "C left in broken ligands by its first dose": [12, 18, 19, 18, 18, 18, 18], "at_275_°C_where_the_cycles_give_no_growth": {"left_on_each_nm2": {"I*": 4.7, "CCHCHCHC*": 3.5, "C*": 0.066}, "most_limiting_step": "CCHCHCHCCHCHC* → CHCHCHC* + CCHCHC*, in the dose and purge of H2. Its barrier on the bare face is 1.37 eV. Made ten times faster both ways, it raises the growth a few cycles later from 0.14 to 0.6, the most of 37 tried that pile up no residue. Over the last 20 of 200 more cycles the mean growth is 0.61 with that haste, and 0.14 without."}}, "r²SCAN+rVV10": {"outcomes": {"50 °C": "no growth of Rh, with solid RhI3 favoured", "75 to 150 °C": "no growth of Rh", "175 °C": "no growth of Rh, with solid C favoured", "200 °C": "no growth of Rh", "225 °C": "no growth of Rh, with solid C favoured", "250 to 275 °C": "no growth of Rh", "300 to 650 °C": "self-limited growth"}, "°C": [100, 150, 200, 250, 300, 350, 400], "Rh in a cycle": [0, 0, 0, 0.0061, 0.2, 1.6, 1.7], "Rh from the precursor alone, with no sink for its carbon": [0, 0, 0, 0, 0, 0, 0], "Rh from the precursor alone, if its residues can form solids, and its carbon graphite, with no barrier": [0.0059, 0, 0, 0, 0, 0, 2.4], "C left in broken ligands by its first dose": [17, 18, 18, 18, 18, 18, 18], "at_275_°C_where_the_cycles_give_no_growth": {"left_on_each_nm2": {"I*": 4.9, "CCHCHCHC*": 3.7}, "most_limiting_step": "CCHCHCHC* → CHCHCHC* + C*, in the dose and purge of H2. Its barrier on the bare face is 1.68 eV. Made ten times faster both ways, it raises the growth a few cycles later from 0.038 to 0.37, the most of 34 tried that pile up no residue. Over the last 20 of 200 more cycles the mean growth is 0.42 with that haste, and 0.038 without."}}, "optB88-vdW": {"outcomes": {"50 °C": "no growth of Rh, with solid C favoured", "75 to 100 °C": "no growth of Rh", "125 to 225 °C": "no growth of Rh, with solid C favoured", "250 to 375 °C": "self-limited growth, with solid C favoured", "400 to 650 °C": "self-limited growth"}, "°C": [100, 150, 200, 250, 300, 350, 400], "Rh in a cycle": [0.0063, 0, 0, 0.17, 0.34, 0.88, 1.7], "Rh from the precursor alone, with no sink for its carbon": [0.018, 0, 0, 0, 0, 0, 0], "Rh from the precursor alone, if its residues can form solids, and its carbon graphite, with no barrier": [0.021, 0, 0, 0, 0, 0, 0], "where_the_layer_swings_from_cycle_to_cycle_so_that_the_last_ones'_mean_is_given": "225 to 250 °C", "C left in broken ligands by its first dose": [14, 17, 22, 21, 20, 20, 19], "at_225_°C_where_the_cycles_give_no_growth": {"left_on_each_nm2": {"I*": 5.0, "CCHCHCHC*": 3.0, "CCHCHC*": 0.65, "CCHCHCHCCHCHC*": 0.11}}}, "RPBE": {"outcomes": {"50 to 650 °C": "no growth of Rh"}, "°C": [100, 150, 200, 250, 300, 350, 400], "Rh in a cycle": [0, 0, 0, 0, 0, 0, 0], "Rh from the precursor alone, with no sink for its carbon": [0, 0, 0, 0, 0, 0, 0], "Rh from the precursor alone, if its residues can form solids, and its carbon graphite, with no barrier": [0, 0, 0, 0, 0, 0, 0], "C left in broken ligands by its first dose": [0, 0, 0, 0, 0, 0, 0], "at_400_°C_where_the_cycles_give_no_growth": {"left_on_each_nm2": {"I*": 1.8, "C*": 0.84}, "most_limiting_step": "Rh(acac)(cod)* → Rh(cod)* + acac*, in the dose and purge of Rh(acac)(cod). Its barrier on the bare face is 0.08 eV. Made ten times faster both ways, it raises the growth a few cycles later from 7.1e-07 to 1.3e-06, the most of 57 tried that pile up no residue. Over the last 20 of 200 more cycles the mean growth is 1.3e-06 with that haste, and 7.1e-07 without."}}, "rev-vdW-DF2, if every adsorbate crowds every other": {"50 to 75 °C": "no growth of Rh", "100 to 300 °C": "no growth of Rh, with solid C favoured", "325 to 375 °C": "self-limited growth, with solid C favoured", "400 to 650 °C": "self-limited growth"}, "rev-vdW-DF2, if a metal atom can join or leave the film with one halogen, as at a kink": {"50 to 75 °C": "no growth of Rh", "100 to 250 °C": "no growth of Rh, with solid C favoured", "275 °C": "no growth of Rh", "300 to 350 °C": "self-limited growth, with solid C favoured", "375 to 650 °C": "self-limited growth"}}, "one_simulated_cycle": {"about": "Cycle 4 of rev-vdW-DF2's simulation at 400 °C, on each nm². Only the largest amounts are given.", "doses": [{"dose": "Rh(acac)(cod)", "gases_given_off_less_taken_up": {"H2(g)": 11, "CO(g)": 3.3, "Rh(acac)(cod)(g)": -1.6}, "left_after_its_purge": {"I*": 4.0, "CCHCHC*": 2.9, "CCHCHCHC*": 1.4}}, {"dose": "CH3CH2I", "gases_given_off_less_taken_up": {"CH3CH2I(g)": -2.8, "C2H4(g)": 2.8, "H2(g)": 1.3, "I2(g)": 0.73, "HI(g)": 0.21, "I(g)": 0.094}, "left_after_its_purge": {"I*": 5.0, "CCHCHC*": 2.9, "CCHCHCHC*": 1.3}}, {"dose": "H2", "gases_given_off_less_taken_up": {"H2(g)": -31, "CH4(g)": 17, "HI(g)": 0.98, "C2H4(g)": 0.5}, "left_after_its_purge": {"I*": 4.0, "C*": 0.1}}]}, "simulated_window_up_to_400_°C": {"rev-vdW-DF2": "375 to 400 °C", "r²SCAN+rVV10": "300 to 400 °C", "optB88-vdW": "400 °C", "RPBE": "none", "agreement": "The functionals disagree on whether there is one.", "rev-vdW-DF2, if every adsorbate crowds every other": "400 °C", "rev-vdW-DF2, if a metal atom can join or leave the film with one halogen, as at a kink": "375 to 400 °C", "what the precursor's own deposition leaves of each window if its carbon can also become graphite with no barrier": {"rev-vdW-DF2": "none", "r²SCAN+rVV10": "300 to 375 °C", "optB88-vdW": "400 °C"}, "caveat": "Within rev-vdW-DF2's window, a long dose of the precursor by itself favours solid C. It might go on decomposing on that solid, which the model can't show, so a real window may end far lower.", "solids_within_a_cycle": "At 400 °C rev-vdW-DF2 favours solid C after Rh(acac)(cod), by 0.93 eV an atom; and C after CH3CH2I, by 0.95 eV an atom. The model keeps such atoms on top, for another dose to remove, so a real film may be less pure, or that solid.", "self-limited growth, without the window's other conditions": {"rev-vdW-DF2": "300 to 400 °C", "r²SCAN+rVV10": "300 to 400 °C", "optB88-vdW": "250 to 400 °C", "RPBE": "none"}}}